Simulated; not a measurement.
{"formula": "SrGa2Si2O8", "space_group": "P2_1/c", "property": "point defect", "of": {"defect": "Sr vacancy"}, "method": {"name": "HSE06 supercell at one k-point, with the atoms held where r²SCAN left them after a search in PBEsol, and corrected for its size", "program": "VASP 6.6.1, with our DFT code for the band gap and the permittivities, and pydefect 0.10.1 for the correction", "known_error": "This sort of defect wasn't checked systematically, but donors' levels deeper than 0.1 eV were 0.3 eV from measured ones on average, and anion vacancies' 0.5 eV; it binds localised holes less deeply than our study in r²SCAN, by up to 2 eV in the widest gaps."}, "notes": ["Charges from +2 to −2 were calculated, in a supercell of 104 atoms whose images lie 12.2 Å apart. There, at one mean-value k-point, away from Γ, VASP relaxed 48 defect structures with PBEsol, and then, with r²SCAN, the best at each charge that the defect held. A relaxation stops, often at its first step in the second functional, once it is predicted to gain under 4 meV more in the first or 8 meV in the second, and that gain is counted. One that runs out of steps may have up to 50 meV left. The size correction (after Kumagai and Oba) uses a static permittivity of 6.5 to 7.1 by axis.", "The remaining notes are on the crystal's structure and ground state.", "The gap in r²SCAN is typically 20 to 30% too narrow, by our tests."], "caution": "Some of these results are doubtful; see the notes after them.", "values": {"host_band_gap_eV": 5.97, "stable_charges": [0, -1, -2], "further_charges_may_be_stable": true, "transition_levels": [{"charges": "0/-1", "above_valence_band_eV": 0.84, "below_conduction_band_eV": 5.13}, {"charges": "-1/-2", "above_valence_band_eV": 1.47, "below_conduction_band_eV": 4.49}]}, "structure": {"cell": {"a": 8.406, "b": 9.512, "c": 9.01, "beta": 90.72}, "sites": [["Sr", "4e", 0.2484, 0.0865, 0.1113], ["Ga", "4e", 0.0731, 0.6902, 0.0534], ["Ga", "4e", 0.4305, 0.0747, 0.7282], ["Si", "4e", 0.0595, 0.0817, 0.7435], ["Si", "4e", 0.4463, 0.7008, 0.062], ["O", "4e", 0.0115, 0.0689, 0.3098], ["O", "4e", 0.0593, 0.6285, 0.6232], ["O", "4e", 0.0635, 0.1932, 0.6074], ["O", "4e", 0.2365, 0.0741, 0.8197], ["O", "4e", 0.2747, 0.6441, 0.0067], ["O", "4e", 0.4261, 0.1965, 0.5727], ["O", "4e", 0.4382, 0.6363, 0.6193], ["O", "4e", 0.4842, 0.0985, 0.3058]], "relaxed_in": "r²SCAN", "starting_structure": "a calculated one from the Materials Project"}, "ground_state": {"method": "r²SCAN", "program": "our DFT code", "energy_above_hull_meV_per_atom": 0, "magnetic_order": "none"}, "notes_on_the_results": {"notes": ["VASP then ran HSE06 on three of the defect's structures and on the perfect cell, with the atoms held. Those are the states that were stable in r²SCAN or might become so, and the hybrid hasn't tested any other charge. The valence-band top is the perfect cell's highest level, moved by r²SCAN's step from its k-point to the true top, and the gap of 6.0 eV is HSE06's by our DFT code.", "As the Fermi level rises through the gap, the defect's charge goes from 0 to −1, then −2. (0/−1) lies 0.84 eV above the valence-band top and 5.13 eV below the conduction-band bottom. (−1/−2) lies 1.47 eV above the valence-band top and 4.49 eV below the conduction-band bottom. No positive state was found to be stable in the gap.", "Counting from the valence-band top, the study from r²SCAN's energies, in the same gap, has (0/−1) not settled; (−1/−2) at 2.43 eV. That study's energy at a charge of −1 isn't plain r²SCAN's, whose self-interaction tends to spread a carrier. The trapped hole's energy is taken from its orbital, as calculated in the same structure without that carrier.", "At a charge of −2, its 7 nearest O (at first 2.57 to 2.70 Å away) move about 0.1 Å outwards. At a charge of −1, with one unpaired electron and 70% of the atoms' spin on one O, its 7 nearest O (at first 2.57 to 2.70 Å away) move about 0.1 Å outwards. At a charge of 0, its 7 nearest O (at first 2.57 to 2.70 Å away) move by up to 0.2 Å outwards and 0.1 Å inwards, and two O have formed a bond of 1.55 Å.", "At a charge of 0, HSE06 leaves a force of 1.6 eV/Å, net of any in the perfect cell, on an atom, so that state might gain up to some tenths of an eV by relaxing. With self-interaction taken out, the study in r²SCAN traps a hole 2.43 eV from the valence-band top, at a charge of −1. Methods can differ by half an eV or more on such a carrier, even on one structure.", "At a charge of +2 and +1 at least one starting structure didn't settle, or rearranged the whole cell, and is left out. At a charge of 0 or above, the vacancy's holes can bond the anions around it in many ways. So further starting structures brought those anions together, or moved one towards the empty site. The most promising new structures, if any, were also relaxed in r²SCAN, and count where it finds them clearly lower. A still lower one isn't ruled out. At a charge of +2, r²SCAN's own state would be stable. It is left out, since this method can't put a further hole's energy on the same footing as the trapped first one's, so the defect may well turn positive.", "HSE06 often makes so wide a gap too narrow, by a few tenths of an eV or, in the widest, by over 2 eV, so levels may lie further from one edge or both than is given, and one just inside the true gap may be missed.", "The remaining notes are on the crystal's structure and ground state.", "Learned potentials relaxed some other structures of this formula and put them higher, and DFT didn't calculate them, so one may still be lower."]}, "run_times": {"this_property": ["Our DFT code, r²SCAN single point (52 atoms, 16 k-points): 17 s on 16 vCPUs (Intel Xeon).", "Our DFT code, HSE06 single point (52 atoms, 8 k-points): 2.5 min on 32 vCPUs (Intel Xeon).", "Our DFT code, r²SCAN single point with band energies (52 atoms, 36 k-points, bands at 4 k-points): 33 s on 16 vCPUs (Intel Xeon).", "Our DFT code, r²SCAN DFPT Γ-point phonons, permittivity and Born charges with their ground state (52 atoms, 16 k-points, further k-points of its own for the field's response): 5.0 min on 16 vCPUs (Intel Xeon).", "pydefect, finite-size charge corrections, 44 runs: 2 to 4 s each on 4 vCPUs, summing to 1.7 min.", "Its runs, timed or not, include those on the perfect crystal, and the semilocal search for the defect's structures."]}}